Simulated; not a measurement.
{"formula": "Sc2MgIr4Al", "space_group": "P4/mmm", "property": "Bader charges", "method": {"name": "r²SCAN, with Bader's analysis of the density", "program": "our DFT code", "known_error": "In our tests on over 100 crystals, our DFT code's and VASP's mean charges of an element differed by 0.01 e in the median, and by about 0.3 e at most, in perchlorates, where our DFT code's match a calculation with all the electrons."}, "notes": ["A Bader charge is not an oxidation state: in a salt it's usually smaller, and in an alloy it also counts how the atoms share the space.", "Our own script averages the atoms' charges, and gives any maximum of the density on a bond between two like atoms of a non-metal or metalloid to those atoms.", "Electrons between the atoms, as in an electride, count as an atom's unless the density has a maximum there.", "The values leave out spin–orbit coupling."], "values": {"mean_charges_e": {"Sc": 1.62, "Mg": 1.62, "Ir": -1.73, "Al": 2.07}, "mean_basin_volumes_Å3": {"Sc": 8.9, "Mg": 4.9, "Ir": 23.6, "Al": 5.3}}, "structure": {"cell": {"a": 4.417, "c": 6.27}, "sites": [["Sc", "1a", 0, 0, 0], ["Sc", "1d", 0.5, 0.5, 0.5], ["Mg", "1b", 0, 0, 0.5], ["Ir", "4i", 0, 0.5, 0.243], ["Al", "1c", 0.5, 0.5, 0]], "relaxed_in": "r²SCAN", "starting_structure": "a calculated one from the Open Quantum Materials Database"}, "ground_state": {"method": "r²SCAN", "program": "our DFT code", "energy_above_hull_meV_per_atom": 23, "magnetic_order": "none"}, "run_times": {"this_property": ["Our DFT code, r²SCAN single point with Bader charges (8 atoms, 720 k-points): 18 s on 4 vCPUs (AMD EPYC)."]}}